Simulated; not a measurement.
{"series": "Capture at the (0/-1) level of v_Ge in germanium, alone and with a neighbouring defect", "what_changes": "the neighbour", "about": "These values are gathered from the members' own records, and the series may have further members that aren't given here. A pair of members is compared in the methods that have both. The methods disagree on it if two put it in opposite orders, each by more than any stated margin, and it's otherwise too close to tell if one is within that margin. Signs are counted likewise. A percentage is null where the mean size is within the margin. Agreement between methods doesn't show that they're right.", "quantities": [{"quantity": "the level above the valence band, in eV", "methods_and_checks": ["DFT, in supercells of 120 to 224 sites, with the screened hybrid HSE06, r²SCAN with 1/ε∞ of exact exchange (DD-r²SCAN), the middle-range hybrid HISS and plain r²SCAN. Each has its own band edges and its own curves, along the line between the two charges' minima. A small v is a vacancy. HSE06's levels passed their lab check, missing 55 measured ones, mostly in Si, Ge and GaN, by 0.13 eV on average (10% of the gap), while HISS's and r²SCAN's failed it. HSE06's differences within a host missed by 0.14 eV, nearly their own mean size, its only three in oxides were about 0.4 eV too shallow, and no gate oxide or silicon nitride was checked."], "members": [{"member": "v_Ge", "note": "Its own record has further notes."}, {"member": "v_Ge–H_i", "note": "Its own record has further notes."}, {"member": "B_Ge–v_Ge", "note": "Its own record has further notes."}, {"member": "C_Ge–v_Ge", "note": "Its own record has further notes.", "HISS": 0.39}, {"member": "N_Ge–v_Ge", "note": "Its own record has further notes.", "HISS": 0.39}, {"member": "v_Ge–O_i", "DD-r²SCAN": 0.25, "HISS": 0.44}, {"member": "v_Ge–F_i", "note": "Its own record has further notes.", "DD-r²SCAN": 0.25, "HISS": 0.44}, {"member": "Si_Ge–v_Ge", "note": "Its own record has further notes."}, {"member": "P_Ge–v_Ge", "note": "Its own record has further notes."}, {"member": "S_Ge–v_Ge", "note": "Its own record has further notes.", "HISS": 0.41}, {"member": "As_Ge–v_Ge", "note": "Its own record has further notes."}, {"member": "In_Ge–v_Ge", "note": "Its own record has further notes. In In_Ge–v_Ge(0), In has left its site. In In_Ge–v_Ge(-1), In has left its site.", "HISS": 0.26}, {"member": "Sb_Ge–v_Ge", "note": "Its own record has further notes.", "HSE06": 0.18}, {"member": "Bi_Ge–v_Ge", "note": "Its own record has further notes.", "HSE06": 0.18, "HISS": 0.34}]}, {"quantity": "the mean of the two charges' relaxation energies, in eV", "methods_and_checks": ["DFT, in supercells of 120 to 224 sites, with the screened hybrid HSE06, r²SCAN with 1/ε∞ of exact exchange (DD-r²SCAN), the middle-range hybrid HISS and plain r²SCAN. Each has its own band edges and its own curves, along the line between the two charges' minima. A small v is a vacancy. These missed their lab check: 20 in HSE06, mostly in GaN, were too large by 0.17 eV on average (53% of their mean), as an offset and not a factor, though changes within a host were good to 28%."], "members": [{"member": "v_Ge", "note": "Its own record has further notes."}, {"member": "v_Ge–H_i", "note": "Its own record has further notes."}, {"member": "B_Ge–v_Ge", "note": "Its own record has further notes."}, {"member": "C_Ge–v_Ge", "note": "Its own record has further notes. HSE06's, DD-r²SCAN's and HISS's rest on an extended curve. In HSE06, DD-r²SCAN and HISS C_Ge–v_Ge(-1) changes its electronic state on the way to the conduction band, probably as its remaining hole hops to the carrier's atom."}, {"member": "N_Ge–v_Ge", "note": "Its own record has further notes."}, {"member": "v_Ge–O_i"}, {"member": "v_Ge–F_i", "note": "Its own record has further notes."}, {"member": "Si_Ge–v_Ge", "note": "Its own record has further notes."}, {"member": "P_Ge–v_Ge", "note": "Its own record has further notes."}, {"member": "S_Ge–v_Ge", "note": "Its own record has further notes."}, {"member": "As_Ge–v_Ge", "note": "Its own record has further notes."}, {"member": "In_Ge–v_Ge", "note": "Its own record has further notes. In In_Ge–v_Ge(0), In has left its site. In In_Ge–v_Ge(-1), In has left its site."}, {"member": "Sb_Ge–v_Ge", "note": "Its own record has further notes. HSE06's rests on an extended curve."}, {"member": "Bi_Ge–v_Ge", "note": "Its own record has further notes."}]}, {"quantity": "the classical barrier to capturing an electron, in eV, where the level is in the gap and the curves give one under 2.5", "methods_and_checks": ["DFT, in supercells of 120 to 224 sites, with the screened hybrid HSE06, r²SCAN with 1/ε∞ of exact exchange (DD-r²SCAN), the middle-range hybrid HISS and plain r²SCAN. Each has its own band edges and its own curves, along the line between the two charges' minima. A small v is a vacancy. These missed their lab check: half of 16 in HSE06 were 0.12 to 2.3 eV where the measured activation energy is under 0.09, so a high one doesn't show that the real capture is slow."], "members": [{"member": "v_Ge", "note": "Its own record has further notes. HSE06's, HISS's and r²SCAN's rest on an extended curve."}, {"member": "v_Ge–H_i", "note": "Its own record has further notes. HSE06's is not found, as the level stops moving. DD-r²SCAN's rests on an extended curve."}, {"member": "B_Ge–v_Ge", "note": "Its own record has further notes. HSE06's is not found, as the level stops moving."}, {"member": "C_Ge–v_Ge", "note": "Its own record has further notes. HSE06's is not found, as too few points count. HISS's rests on an extended curve. In HSE06 and HISS C_Ge–v_Ge(-1) changes its electronic state on the way to the conduction band, probably as its remaining hole hops to the carrier's atom."}, {"member": "N_Ge–v_Ge", "note": "Its own record has further notes. HSE06's is not found, as the level stops moving."}, {"member": "v_Ge–O_i", "note": "HSE06's, DD-r²SCAN's and r²SCAN's rest on an extended curve."}, {"member": "v_Ge–F_i", "note": "Its own record has further notes. HSE06's, DD-r²SCAN's and r²SCAN's rest on an extended curve."}, {"member": "Si_Ge–v_Ge", "note": "Its own record has further notes. HSE06's is not found, as too few points count. DD-r²SCAN's and HISS's rest on an extended curve."}, {"member": "P_Ge–v_Ge", "note": "Its own record has further notes. HSE06's is not found, as the level stops moving."}, {"member": "S_Ge–v_Ge", "note": "Its own record has further notes. HSE06's and HISS's rest on an extended curve."}, {"member": "As_Ge–v_Ge", "note": "Its own record has further notes. HSE06's is not found, as the level stops moving."}, {"member": "In_Ge–v_Ge", "note": "Its own record has further notes. In In_Ge–v_Ge(0), In has left its site. In In_Ge–v_Ge(-1), In has left its site. HSE06's is over 2.5."}, {"member": "Sb_Ge–v_Ge", "note": "Its own record has further notes. HSE06's and DD-r²SCAN's rest on an extended curve."}, {"member": "Bi_Ge–v_Ge", "note": "Its own record has further notes. HSE06's and HISS's rest on an extended curve."}]}, {"quantity": "the classical barrier to capturing a hole, in eV, where the level is in the gap and the curves give one under 2.5", "methods_and_checks": ["DFT, in supercells of 120 to 224 sites, with the screened hybrid HSE06, r²SCAN with 1/ε∞ of exact exchange (DD-r²SCAN), the middle-range hybrid HISS and plain r²SCAN. Each has its own band edges and its own curves, along the line between the two charges' minima. A small v is a vacancy. These missed their lab check: half of 16 in HSE06 were 0.12 to 2.3 eV where the measured activation energy is under 0.09, so a high one doesn't show that the real capture is slow."], "members": [{"member": "v_Ge", "note": "Its own record has further notes. HSE06's rests on an extended curve."}, {"member": "v_Ge–H_i", "note": "Its own record has further notes. HSE06's, DD-r²SCAN's and HISS's rest on an extended curve."}, {"member": "B_Ge–v_Ge", "note": "Its own record has further notes. HSE06's and HISS's rest on an extended curve."}, {"member": "C_Ge–v_Ge", "note": "Its own record has further notes. HSE06's, DD-r²SCAN's and HISS's rest on an extended curve.", "HSE06": 0.0}, {"member": "N_Ge–v_Ge", "note": "Its own record has further notes. HSE06's, DD-r²SCAN's and HISS's rest on an extended curve.", "DD-r²SCAN": 0.05}, {"member": "v_Ge–O_i", "note": "HSE06's, DD-r²SCAN's, HISS's and r²SCAN's rest on an extended curve."}, {"member": "v_Ge–F_i", "note": "Its own record has further notes. HSE06's, DD-r²SCAN's and HISS's rest on an extended curve."}, {"member": "Si_Ge–v_Ge", "note": "Its own record has further notes. HSE06's, DD-r²SCAN's and HISS's rest on an extended curve."}, {"member": "P_Ge–v_Ge", "note": "Its own record has further notes. HSE06's, DD-r²SCAN's and HISS's rest on an extended curve.", "HSE06": 0.05}, {"member": "S_Ge–v_Ge", "note": "Its own record has further notes. HSE06's is not found, as the level stops moving."}, {"member": "As_Ge–v_Ge", "note": "Its own record has further notes. HSE06's, DD-r²SCAN's and HISS's rest on an extended curve."}, {"member": "In_Ge–v_Ge", "note": "Its own record has further notes. In In_Ge–v_Ge(0), In has left its site. In In_Ge–v_Ge(-1), In has left its site. HSE06's and HISS's rest on an extended curve."}, {"member": "Sb_Ge–v_Ge", "note": "Its own record has further notes. HSE06's is not found, as the level stops moving. HISS's rests on an extended curve."}, {"member": "Bi_Ge–v_Ge", "note": "Its own record has further notes. HSE06's is not found, as too few points count. HISS's rests on an extended curve."}]}]}